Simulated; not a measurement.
{"formula": "FeCoPdPt", "space_group": "I-4m2", "property": "plasma frequency and Fermi velocity", "method": {"name": "r²SCAN", "program": "The DFT code and BoltzTraP2 26.3.1", "known_error": "In our tests on 28 metals, its plasma frequencies missed the measured ones by 13% in the median and were mostly too high, most of all in the magnets Fe and FeSn, at 1.7 and 2.6 times the measured."}, "notes": ["BoltzTraP2 interpolated the bands from 330 irreducible k-points. The sums over the Fermi surface are at 300 K, without spin–orbit coupling. The plasma frequency is Drude's, unscreened. All electrons are taken to have one mean free path λ, which isn't calculated. Correlations that make electrons heavier are left out.", "These are the figures of the magnetic order that is given, and can change much with that order.", "The remaining notes are on the crystal's structure and ground state.", "r²SCAN puts the magnetic metals Cr, Fe and Co too low in energy beside many of their compounds, so one that has been made can seem unstable, most of all where that element is among its competing phases.", "r²SCAN can give a metal moments that are too large, or that the real one lacks, and can choose the wrong order."], "values": {"plasma_frequency_eV": 5.95, "rms_fermi_velocity_1e5_m_per_s": 6.41, "resistivity_times_mean_free_path_1e-16_ohm_m2": 11.4, "lowest_plasma_frequency_eV": 5.88, "highest_plasma_frequency_eV": 6.08, "resistivity_times_mean_free_path_along_best_axis_1e-16_ohm_m2": 10.6, "resistivity_times_mean_free_path_along_worst_axis_1e-16_ohm_m2": 11.8, "spin_polarisation_of_current_percent": 57}, "structure": {"cell": {"a": 3.826, "c": 7.406}, "sites": [["Fe", "2a", 0, 0, 0], ["Co", "2b", 0, 0, 0.5], ["Pd", "2c", 0, 0.5, 0.25], ["Pt", "2d", 0, 0.5, 0.75]], "relaxed_in": "r²SCAN", "starting_structure": "a calculated one from the Alexandria database"}, "ground_state": {"method": "r²SCAN", "program": "dft", "energy_above_hull_meV_per_atom": 27, "magnetic_order": "ferromagnetic"}, "notes_on_the_results": {"notes": ["The plasma frequency is 5.88 eV in the ab plane and 6.08 along c, with a root mean square of 5.95.", "The resistivity times λ is 11.8 × 10⁻¹⁶ Ω m² in the ab plane and 10.6 along c, with a harmonic mean of 11.4.", "The mean plasma frequency is 5.27 eV for the majority spin and 2.76 eV for the minority spin, which add in squares. In these sums the two spins have 0.13 and 0.32 states per eV and atom, with root-mean-square velocities of 10.6 and 3.52 × 10⁵ m/s. With one relaxation time, the current's spin polarisation is 57%, in favour of the majority spin."]}, "run_times": {"this_property": ["r²SCAN single point with band energies, 3 runs (4 atoms, 3,888 k-points, spin-polarised): from 21 s (bands at 163 k-points) to 23 s (bands at 320 k-points) on 16 vCPUs (AMD EPYC), summing to 66 s.", "BoltzTraP2, band interpolation and Boltzmann transport, 2 runs (4 atoms, 8 bands): 29 s (163 irreducible k-points) and 33 s (330 irreducible k-points) on 4 vCPUs (AMD EPYC).", "Together these used 22 vCPU-minutes."]}}